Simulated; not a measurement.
{"formula": "La2PtCuSi4", "space_group": "Amm2", "property": "optical response and colour of a metal", "method": {"name": "r²SCAN", "program": "dft", "known_error": "In our tests on 21 metals, its reflectance near 633 nm missed the measured one by 4 percentage points in the median, but by 19 to 28 in copper, TiN and AuAl₂, and in an earlier test by 38 in VN."}, "notes": ["The spectrum is that of independent particles, without local fields or spin–orbit coupling. The free electrons' damping isn't calculated, but taken as 0.1 eV. The transitions between bands are smeared by 0.1 eV, and their lifetimes, which would smooth peaks and dips, are left out.", "A reflectance is a flat surface's at normal incidence, and the colour is that of its mirror reflection in daylight. They and ε are means over polarisations. The film is free-standing and has that mean ε, and the sunlight is AM1.5G. The sphere is far smaller than the wavelength, and a value for a range is a mean over photon energy.", "r²SCAN misplaces the f levels of La, so the transitions from or to them are unreliable.", "The lowest plasmon is taken as the first energy at which ε₁ rises through zero with an ε₂ under 2, or under 5 if that zero is sharp. The strongest peak of energy loss can lie far higher. Over 8 eV ε₁ often grazes zero, so the plasmon can be many eV wide, and another zero could have counted. Its energy hasn't been tested against measurement."], "values": {"unscreened_plasma_energy_of_free_electrons_eV": 3.38, "least_unscreened_plasma_energy_over_polarisations_eV": 3.13, "polarisation_of_plasmon_and_onset": "along a", "lowest_plasmon_eV": 15.38, "interband_onset_eV": null, "reflectance_percent": {"450 nm": 47, "550 nm": 51, "633 nm": 52, "650 nm": 53}, "permittivity_at_633_nm": {"ε1": -0.09, "ε2": 18}, "interband_ε2": {"0.5 eV": 73, "0.75 eV": 44, "1 eV": 34, "1.25 eV": 29, "1.5 eV": 25, "2 eV": 17, "3 eV": 12, "5 eV": 7.8}, "plasmonic_quality_−ε1/ε2_at_633_nm": 0.01, "colour_CIELAB": {"L*": 77, "a*": -1, "b*": 4, "C*": 4}, "sunlight_absorbed_by_an_opaque_piece_percent": 44, "daylight_through_a_10_nm_film_percent": 26, "width_of_hyperbolic_range_eV": 0.0, "absorption_of_a_small_sphere_in_water_um2_per_um3": {"400 to 700 nm": 16, "700 to 1350 nm": 5.3}, "mean_interband_ε2_from_800_to_2500_nm": 38}, "structure": {"cell": {"a": 4.189, "b": 4.329, "c": 16.976}, "sites": [["La", "2a", 0, 0, 0], ["La", "2b", 0.5, 0, 0.2108], ["Pt", "2a", 0, 0, 0.7908], ["Cu", "2b", 0.5, 0, 0.4321], ["Si", "2a", 0, 0, 0.3594], ["Si", "2a", 0, 0, 0.6466], ["Si", "2b", 0.5, 0, 0.5725], ["Si", "2b", 0.5, 0, 0.862]], "relaxed_in": "r²SCAN", "starting_structure": "a calculated one from the Open Quantum Materials Database"}, "ground_state": {"method": "r²SCAN", "program": "dft", "energy_above_hull_meV_per_atom": 11, "magnetic_order": "none"}, "notes_on_the_results": {"notes": ["The free electrons' plasma energy is 3.38 eV (3.6 along a, 3.4 along b and 3.1 along c). The plasmon is given for light polarised along a, where the crystal conducts best. That polarisation's ε₁ first rises through zero at 2.96 eV, but with an ε₂ of 12 that is too damped to count as a plasmon. The lowest zero that is sharp, or has little loss, is the plasmon at 15.38 eV.", "For light polarised along a, the ε₂ of the transitions between bands is already over 1 at 0.3 eV, the lowest energy that is looked at, so no onset is given. A clear window, in which it stays under 1 just above the plasmon, is looked for only where the plasmon lies under 5 eV.", "At 633 nm, by axis, ε is −5.5 + 20i along a, −0.02 + 16i along b and 5.3 + 18i along c. Depending on the polarisation, it reflects 59% along a, 50% along b and 48% along c, a contrast of 12 points by the unrounded values.", "The absorption of a small sphere of it in water has no strong, clear peak between 0.5 and 5 eV, but rises to 61 μm² per μm³ by 5 eV. The sphere's plasmon needs ε₁ near −3.5 and a small ε₂.", "From 0.85 eV to 2.96 eV, ε₁ is negative for one polarisation and positive for another, and that is the widest of several such stretches. But to count as hyperbolic it has to be larger in size than ε₂ in both, and no such range is 0.05 eV wide. Within that stretch it comes nearest at 1.92 eV, where ε is −5.7 + 20i along a, −0.48 + 16i along b and 5.3 + 18i along c."]}, "run_times": {"this_property": ["r²SCAN single point with independent-particle optics (8 atoms, 384 k-points, 192-point k-mesh for the optics, 113 bands, k·p interpolation between the k-points): 91 s on 4 vCPUs (AMD EPYC)."]}}